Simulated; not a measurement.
{"formula": "Ca3Zn4In2", "space_group": "C2/m", "property": "optical response and colour of a metal", "method": {"name": "r²SCAN", "program": "dft", "known_error": "In our tests on 21 metals, its reflectance near 633 nm missed the measured one by 4 percentage points in the median, but by 19 to 28 in copper, TiN and AuAl₂, and in an earlier test by 38 in VN."}, "notes": ["The spectrum is that of independent particles, without local fields or spin–orbit coupling. The free electrons' damping isn't calculated, but taken as 0.1 eV. The transitions between bands are smeared by 0.1 eV, and their lifetimes, which would smooth peaks and dips, are left out.", "A reflectance is a flat surface's at normal incidence, and the colour is that of its mirror reflection in daylight. They and ε are means over polarisations. The film is free-standing and has that mean ε, and the sunlight is AM1.5G. The sphere is far smaller than the wavelength, and a value for a range is a mean over photon energy. The dip is the lowest clear local minimum from 390 to 750 nm, and its place is only rough.", "The lowest plasmon is taken as the first energy at which ε₁ rises through zero with an ε₂ under 2, or under 5 if that zero is sharp. The strongest peak of energy loss can lie far higher. Over 8 eV ε₁ often grazes zero, so the plasmon can be many eV wide, and another zero could have counted. Its energy hasn't been tested against measurement."], "structure": {"cell": {"a": 10.972, "b": 4.628, "c": 8.861, "beta": 113.18}, "sites": [["Ca", "2a", 0, 0, 0], ["Ca", "4i", 0.3464, 0, 0.32], ["Zn", "4i", 0.0738, 0, 0.4157], ["Zn", "4i", 0.2756, 0, 0.9492], ["In", "4i", 0.3671, 0, 0.7034]], "relaxed_in": "r²SCAN", "starting_structure": "a calculated one from the Alexandria database"}, "values": {"unscreened_plasma_energy_of_free_electrons_eV": 4.49, "least_unscreened_plasma_energy_over_polarisations_eV": 3.7, "polarisation_of_plasmon_and_onset": "in the direction in which the crystal conducts best", "lowest_plasmon_eV": 11.82, "interband_onset_eV": null, "reflectance_percent": {"450 nm": 53, "550 nm": 63, "633 nm": 68, "650 nm": 70}, "permittivity_at_633_nm": {"ε1": -13, "ε2": 15}, "dip_in_reflectance": {"wavelength_nm": 390, "reflectance_percent": 40}, "interband_ε2": {"0.5 eV": 51, "0.75 eV": 45, "1 eV": 26, "1.25 eV": 21, "1.5 eV": 30, "2 eV": 14, "3 eV": 6.3, "5 eV": 4.7}, "plasmonic_quality_−ε1/ε2_at_633_nm": 0.85, "colour_CIELAB": {"L*": 83, "a*": 0, "b*": 10, "C*": 10}, "sunlight_absorbed_by_an_opaque_piece_percent": 34, "daylight_through_a_10_nm_film_percent": 35, "width_of_hyperbolic_range_eV": 0.0, "absorption_of_a_small_sphere_in_water_um2_per_um3": {"400 to 700 nm": 28, "700 to 1350 nm": 4.2}, "mean_interband_ε2_from_800_to_2500_nm": 34}, "ground_state": {"method": "r²SCAN", "program": "dft", "energy_above_hull_meV_per_atom": 20, "magnetic_order": "none"}, "notes_on_the_results": {"notes": ["The free electrons' plasma energy is 4.49 eV (5.1 at 56° from a, 4.5 along b and 3.7 at 33° from c). The plasmon is given for light polarised in the direction in which the crystal conducts best. With the transitions between bands, the lowest plasmon lies at 11.82 eV, where that polarisation's ε₁ rises through zero and ε₂, with the free electrons' part, is 0.42.", "Up to 8 eV, the mean ε₂ of the transitions between bands has local peaks of 31 at 1.5 eV and 9.4 at 3.7 eV. For light polarised in the direction in which the crystal conducts best, the ε₂ of the transitions between bands is already over 1 at 0.3 eV, the lowest energy that is looked at, so no onset is given. A clear window, in which it stays under 1 just above the plasmon, is looked for only where the plasmon lies under 5 eV.", "At 633 nm, by axis, ε is −17 + 21i at 26° from c, −15 + 17i along b and −5.8 + 6.4i at 50° from a. Depending on the polarisation, the reflectance runs from 60 to 72%, a contrast of 12 points.", "The absorption of a small sphere of it in water has no strong, clear peak between 0.5 and 5 eV, but rises to 106 μm² per μm³ by 5 eV. The sphere's plasmon needs ε₁ near −3.5 and a small ε₂.", "From 3.06 eV to 3.60 eV, ε₁ is negative for one polarisation and positive for another, and that is the widest of several such stretches. But to count as hyperbolic it has to be larger in size than ε₂ in both, and no such range is 0.05 eV wide. Within that stretch it comes nearest at 3.32 eV, where ε is −2.3 + 5.6i at 48° from a and 1.7 + 8.6i along b."]}, "run_times": {"this_property": ["r²SCAN single point with independent-particle optics (9 atoms, 288 k-points, 127 bands, k·p interpolation between the k-points): 2.0 min on 4 vCPUs (AMD EPYC)."]}}